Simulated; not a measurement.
{"formula": "BiVO4", "space_group": "I4_1/a", "property": "point defect", "of": {"defect": "F on O's site"}, "method": {"name": "r²SCAN supercell at one k-point, searched from several starting structures in PBEsol, corrected for its size, and set against HSE06's band edges", "program": "VASP 6.6.1, with our DFT code for the band edges and the permittivity, our DFT code for the search for higher spins, and pydefect 0.10.1 for the correction", "known_error": "Twenty donors' levels were 0.15 eV from measured ones on average, but the seven deeper than 0.1 eV were 0.4 off and the worst 1.4; formation energies were 0.5 eV off for Schottky and Frenkel pairs, nearly all in halides, and a like calculation of neutral oxygen vacancies was 0.8 eV off."}, "notes": ["Charges from +1 to −1 were calculated, in a supercell of 60 atoms whose images lie 10.0 Å apart. There, at one mean-value k-point, away from Γ, VASP relaxed eight defect structures with PBEsol, and then, with r²SCAN, the best at each charge that the defect held. A relaxation stops, often at its first step in the second functional, once it is predicted to gain under 4 meV more in the first or 8 meV in the second, and that gain is counted. One that runs out of steps may have up to 50 meV left. The size correction (after Kumagai and Oba) uses a static permittivity of 67 to 90 by axis.", "Only the nearest neighbours are listed, so longer bonds may be left out. In such a compound of Bi and V, HSE06's gap may be too wide as well as too narrow, and the levels' depths err with it. The edges' error also passes into the formation energies of charged states, and of those with a shallow or localised carrier.", "The remaining notes are on the crystal's structure and ground state.", "With spin–orbit coupling a gap in r²SCAN is usually too narrow, so it needn't be nearer the real one than the gap without."], "caution": "Some of these results are doubtful; see the notes after them.", "structure": {"origin_choice": 2, "cell": {"a": 5.121, "c": 11.621}, "sites": [["Bi", "4a", 0, 0.25, 0.125], ["V", "4b", 0, 0.25, 0.625], ["O", "16f", 0.1391, 0.0011, 0.7037]], "relaxed_in": "r²SCAN", "starting_structure": "a measured one from the Crystallography Open Database"}, "values": {"host_band_gap_eV": 3.29, "stable_charges": [1, 0], "further_charges_may_be_stable": true, "transition_levels": [{"charges": "+1/0", "above_valence_band_eV": 2.19, "below_conduction_band_eV": 1.09}], "formation_energy_with_fermi_level_at_valence_band_top_eV": {"+1": -1.8, "0": 0.39}, "formation_energy_with_fermi_level_in_mid_gap_eV": -0.16, "growth_for_these_energies": {"favours_the_defect": "most", "chemical_potentials_from_elements_at_0_K_eV": {"F": -3.52, "O": -2.37}, "in_equilibrium_with": ["elemental Bi", "solid V₅O₉", "solid Bi₇O₅F₁₁ from the Materials Project"]}, "unpaired_electrons": {"+1": 0, "0": 1}, "capture_of_a_carrier": {"charge_before": 0, "captures": "hole", "zero_phonon_line_eV": 2.19, "relaxation_energy_eV": 0.82, "mean_phonon_energy_meV": 72, "huang_rhys_factor": null, "classical_barrier_to_nonradiative_capture_eV": 0.57, "emission_peak_if_radiative_eV": 1.37, "emission_width_at_300_K_eV": 0.61}}, "ground_state": {"method": "r²SCAN", "program": "our DFT code", "energy_above_hull_meV_per_atom": 0, "magnetic_order": "none"}, "notes_on_the_results": {"notes": ["Aligned by the mean electrostatic potential, HSE06's valence-band top lies 0.46 eV below r²SCAN's, and its conduction-band bottom 0.42 eV above r²SCAN's, whose gap is 2.41 eV with the supercell's settings. These values leave out spin–orbit coupling, which narrows the ground state's gap by 0.14 eV. Unless it is said below, a deep level stays put while those edges move, so its depth changes by that edge's shift.", "At a charge of +1, it has 1 V at 1.83 Å, where O had 1 V at 1.72 Å. At a charge of 0, with one unpaired electron and 83% of the atoms' spin on one V, it has 1 V at 1.94 Å, where O had 1 V at 1.72 Å.", "Where a closed shell's last filled and first empty orbitals lay close in energy and were at least partly localised, our DFT code relaxed it in r²SCAN both without spin and as a triplet. For the charge of −1, where they lay 0.03 eV apart, the triplet was then relaxed in VASP too, and there it lies 1.08 eV lower than the closed shell once the spread carriers have moved with the band edges (0.66 eV lower before), and so takes its place. No state with opposed spins and no net moment was sought.", "At a charge of 0 the defect can capture a hole from the valence-band top, which frees 2.19 eV. The atoms then move, by 5.4 amu^½ Å in mass-weighted distance, and give 0.82 eV to phonons, so the emission peaks at 1.37 eV. Of that relaxation, 0.27 eV is the correction for the cell's size, mostly for the ions' polarisation beyond it. The motion and its forces are only those within the cell. By the forces that set off that motion, the phonons' mean energy is 72 meV, and so the Huang–Rhys factor is 11. That makes the band 0.58 eV wide at half its height in the cold, and 0.61 eV at 300 K. The two states' parabolas cross 0.57 eV up, which is the classical barrier to capture without light. Any error in HSE06's gap passes into these energies. Stiff modes rule the phonons' mean energy, and far softer ones the atoms' motion, so that Huang–Rhys factor can't be trusted. In our tests in GaN, this method's emission peaks were 0.15 to 0.9 eV too low.", "At a charge of −1 the extra electrons spread widely from each of the search's usual starting structures that settled in PBEsol, whose conduction band lies too low. So three distorted starting structures were relaxed again at a k-point where that band lies 0.13 eV higher. None gave a settled structure with those electrons localised in the gap. The triplet at that charge comes from a separate test. A DX centre isn't ruled out.", "These further numbers aren't settled. A state at a charge of −1 isn't counted, since a carrier is too loosely held for this method to be trusted on its energy. If it is counted, then by r²SCAN's own states, at +1, 0 and −1, (0/−1) lies 0.11 eV below the conduction-band bottom. A carrier in a wide orbital is counted from its band edge there, and moves with it from r²SCAN to HSE06. The energy of so spread an electron depends on the cell. At its one k-point, the perfect crystal's lowest empty level lies 0.05 eV above the conduction-band bottom.", "F₂ and O₂ are taken as no richer than at 1000 K and 1 bar, and all else is at 0 K. With the Fermi level less than 1.80 eV above the valence-band top its energy is below zero, so it would form until it had pushed the Fermi level back.", "The remaining notes are on the crystal's structure and ground state.", "The crystal's relaxation began in space group C2/c with 12 atoms in the primitive cell, and ended within 0.03 Å of the higher symmetry of space group I4_1/a.", "Without spin–orbit coupling, a wide gap in r²SCAN of an oxide of Bi is typically within about 10% of the measured edge of absorption."]}, "run_times": {"this_property": ["Our DFT code, r²SCAN single point (12 atoms, 75 k-points): 6 s on 4 vCPUs (AMD EPYC).", "Our DFT code, HSE06 single point with band energies (12 atoms, 75 k-points, bands at 5 k-points): 73 s on 16 vCPUs (AMD EPYC).", "Our DFT code, r²SCAN single point with band energies (12 atoms, 128 k-points, bands at 4 k-points): 7 s on 4 vCPUs (AMD EPYC).", "Our DFT code, r²SCAN DFPT Γ-point phonons, permittivity and Born charges with their ground state (12 atoms, 128 k-points, further k-points of its own for the field's response): 29 s on 16 vCPUs (AMD EPYC).", "Our DFT code, r²SCAN DFPT Γ-point phonons with their ground state (12 atoms, 432 k-points): 52 s on 16 vCPUs (Intel Xeon).", "pydefect, finite-size charge corrections, 11 runs: 2 to 3 s each on 4 vCPUs, summing to 25 s.", "Our DFT code, r²SCAN relaxation of a supercell's atoms, to compare its spins, 2 runs (60 atoms, 1 k-point): 2.8 min (4 steps) and 12 min (spin-polarised, 13 steps) on 4 vCPUs (Intel Xeon).", "Its runs, timed or not, include those on the perfect crystal, and any on an element, but not those behind its hull of competing phases."]}}